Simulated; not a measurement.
{"formula": "PbV2O6", "space_group": "Pnma", "property": "elastic stiffness", "method": {"name": "r²SCAN, from the stresses under strains of about 1% with the atoms relaxed, at 0 K", "program": "dft", "known_error": "In our tests of r²SCAN on semiconductors and insulators without moments, the bulk modulus was typically 6% from the measured one (167 crystals), and the shear modulus 4%, mostly too high (57)."}, "notes": ["The constants are the independent ones, in Voigt's notation, with x along a and y in the plane of a and b.", "The first three moduli are a polycrystal's, as Hill's means of Reuss's and Voigt's bounds, and they give the sound speeds and the Debye temperature. The hydrostatic bulk modulus is a single crystal's, in the limit of zero pressure. The minimum conductivity is Cahill's estimate of what vibrations alone would carry in the same solid fully disordered, at high temperature, and isn't the crystal's.", "An elastically stable crystal can still have unstable vibrations.", "The values leave out spin–orbit coupling.", "The remaining notes are on the crystal's structure and ground state.", "A real form can lie above another if it is made at high pressure or temperature. DFT can also misrank two forms, as r²SCAN puts rutile above anatase, and hcp Co above bcc.", "In our tests on thirteen oxides of pentavalent V, the gap in r²SCAN was from 13% narrower than the measured one to 30% wider, and more often wider."], "caution": "The crystal's structure or ground state is in some doubt; see the notes after the results.", "structure": {"cell": {"a": 9.771, "b": 3.628, "c": 12.876}, "sites": [["Pb", "4c", 0.1319, 0.25, 0.1171], ["V", "4c", 0.0052, 0.25, 0.6318], ["V", "4c", 0.2396, 0.25, 0.4053], ["O", "4c", 0.0317, 0.25, 0.4041], ["O", "4c", 0.1726, 0.25, 0.6049], ["O", "4c", 0.2783, 0.25, 0.2842], ["O", "4c", 0.3113, 0.25, 0.928], ["O", "4c", 0.3904, 0.25, 0.4723], ["O", "4c", 0.4811, 0.25, 0.7419]], "relaxed_in": "r²SCAN", "starting_structure": "a calculated one from the Materials Project"}, "values": {"bulk_modulus_GPa": 81.9, "shear_modulus_GPa": 38.1, "young_modulus_GPa": 99.0, "poisson_ratio": 0.3, "elastically_stable": true, "elastic_constants_GPa": {"C11": 137, "C12": 80.4, "C13": 56.3, "C22": 213, "C23": 48.1, "C33": 84.1, "C44": 46.3, "C55": 25.6, "C66": 49.0}, "density_g_per_cm3": 5.89, "hydrostatic_bulk_modulus_GPa": 74.5, "bulk_modulus_bounds_GPa": [74.5, 89.3], "shear_modulus_bounds_GPa": [35.4, 40.8], "universal_anisotropy_index": 0.96, "bulk_over_shear_modulus": 2.15, "young_moduli_along_x_y_z_GPa": [87.2, 162, 59.6], "linear_compressibilities_along_x_y_z_per_TPa": [2.52, 1.65, 9.26], "longitudinal_sound_speed_km_per_s": 4.75, "transverse_sound_speed_km_per_s": 2.54, "mean_sound_speed_km_per_s": 2.84, "debye_temperature_K": 363, "minimum_lattice_thermal_conductivity_W_per_m_K": 1.0}, "measured": ["The measured bulk modulus is 86.1 GPa, at room temperature, by x-ray diffraction under pressure, on a powder (Sánchez Martín et al., Dalton Transactions, 2024).", "A bulk modulus that is fitted to volumes under pressure depends on how fast the fit lets it rise with pressure, and can be off by several per cent. At room temperature it also tends to lie below its value at 0 K.", "Measured: density 5.88 g/cm³."], "ground_state": {"method": "r²SCAN", "program": "dft", "energy_above_hull_meV_per_atom": 11, "magnetic_order": "none"}, "notes_on_the_results": {"notes": ["The remaining notes are on the crystal's structure and ground state.", "Another structure of this formula, one from the Materials Project in space group C2/m, lies 7 meV per atom below the crystal."]}, "run_times": {"this_property": ["r²SCAN relaxation in a fixed cell for the elastic constants, 7 runs (36 atoms, 48 k-points): from 13 s (1 step) to 90 s (8 steps) on 16 vCPUs, summing to 6.8 min."]}}